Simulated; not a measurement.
{"subject": "Diffusion of one Pt adatom at an A step (with a square microfacet) of Cu(111)", "series": ["Adatoms at an A step (with a square microfacet) of Cu(111), in which the adatom changes", "Pt adatoms at an A step (with a square microfacet) of metals' close-packed faces, in which the substrate's metal changes"], "substrate": "The cell has Cu₈₀ and one adatom, in 10.07 × 10.38 Å at 90°, and is 23.7 Å high. It was cut from the fcc crystal (a = 3.561 Å in r²SCAN+rVV10), with close-packed rows along x, and its lowest 40 atoms are held. The slab is the vicinal (3 2 2) face, whose straight steps have no kinks and lie only four or five rows apart. The clean slab was relaxed in each semilocal method, also from one random shake, which found nothing lower by over 0.02 eV. No other reconstruction was tried, whatever the real face does.", "method": {"r²SCAN+rVV10": "Plane-wave PAW in the DFT code, with a cutoff of 570 eV (the middle of a smooth one), 3 × 3 k-points centred on Γ, Gaussian smearing of 0.15 eV extrapolated to zero, and a dipole correction. Sites and saddles were run without spin, unless a test of each found a lower magnetic state. Each site and saddle is converged to 0.03 eV/Å on DFT's own forces, and each saddle's DFT curvature along its path is negative or nearly zero, unless a doubt says otherwise. Forces had an SCF tolerance of 1e-6 eV an atom, which is looser than the default. Each energy had the default, and the program's search for lower electronic states.", "PBEsol": "Converged in the same way at its own lattice constant (+0.1%), with a cutoff of 420 eV. Its points began at r²SCAN+rVV10's, and it had no search of its own for other sites or paths.", "RPBE": "Converged in the same way at its own lattice constant (+3.2%), with a cutoff of 420 eV. Its points began at r²SCAN+rVV10's, and it had no search of its own for other sites or paths.", "search": "The learned potential PET-MAD-S v1.6.0, corrected to this case's 28 r²SCAN+rVV10 points, proposed the structures. From 18 unlike places it found 5 sites and traced 6 paths between sites, and 2 exchanges with one surface atom, of which DFT followed the lowest if it came within about 0.6 eV of the hops. Every energy here is DFT's, but which sites a saddle joins, and the stability of each point in other directions, rest on that corrected potential.", "left_out": "The energies have no zero-point or thermal part, and no spin–orbit coupling. The cell is neutral, and the surface has no defects but those named."}, "known_errors": ["Against 5 measured barriers along steps, r²SCAN+rVV10's median error is 35% (0.27 eV), and against 10 measured Ehrlich–Schwoebel barriers it is 0.15 eV (120% of their mean size), with 0.68 eV the worst. PBEsol's are 39% and 136%, and RPBE's 30% and 98%. Always guessing the median measured value would err by 18% and 0.05 eV (44%), so both miss our marks. It was noticed afterwards that one measured descent probably counts from a trap at the step's brink. Counted so, r²SCAN+rVV10's median error falls to 0.10 eV (85%), which still misses. Real steps have kinks, at which descent can be easier. On flat faces, mostly of metals, r²SCAN+rVV10's barriers have a median error of 26% against 87 measurements, which misses our mark of 20%.", "Against 26 measured adsorption energies of metal atoms, nearly all on metals, r²SCAN+rVV10's median error is 26% (0.53 eV; always guessing the measured median gives 15%), and it binds too strongly in 21. That misses our mark of 10%.", "A harder search from other starts, begun on another potential, was made for 7 random cases of this sort (1 slower one had not ended, and may do worse). It changed none of 27 barriers by over 0.03 eV, and 1 more had a value in only one of the searches. Rearranged structures are only met by chance, and it met one over 0.1 eV below the usual search's lowest in none of those cases.", "In 4 random cases at steps, one more layer with a finer k-mesh and more vacuum changed barriers by a mean of 0.02 eV (4% of their mean size) and at most 0.05 eV, and adsorption energies by a mean of 0.01 eV (1% or less of their mean size) and at most 0.01 eV. It changed one case's Ehrlich–Schwoebel barriers by more, from +0.09 to -0.06 eV by a hop, and from -0.07 to -0.16 by exchange. Wider terraces weren't tried. "], "meanings": "An adsorption energy is from the clean slab and the free atom, and is negative where the atom binds. The terrace's hop runs along the step, between the first and second rows behind the edge's own, though here its highest saddle lies between the second and the third in r²SCAN+rVV10, PBEsol and RPBE. A barrier for descending counts from the lowest site at the brink, or from the terrace's if the brink has none. An Ehrlich–Schwoebel barrier is the descent's saddle less that of the terrace's hop. In an exchange the adatom takes the place of an atom of the edge, and pushes it out to the step's foot. Exchange on the terrace and along the foot isn't covered, though on some (100) faces it is the terrace's easier move.", "doubts": ["Some of these results are doubtful; see the notes after them."], "energies_eV": {"barrier for hopping on the terrace": {"r²SCAN+rVV10": 0.076, "PBEsol": 0.088, "RPBE": 0.077}, "barrier for hopping along the step's foot": {"r²SCAN+rVV10": 0.522, "PBEsol": 0.529, "RPBE": 0.472}, "barrier for descending by a hop": {"r²SCAN+rVV10": 1.104, "PBEsol": 1.091, "RPBE": 0.908}, "Ehrlich–Schwoebel barrier, by a hop": {"r²SCAN+rVV10": 0.895, "PBEsol": 0.861, "RPBE": 0.691}, "barrier for descending by exchange": {"r²SCAN+rVV10": 0.105, "PBEsol": 0.124, "RPBE": 0.132}, "Ehrlich–Schwoebel barrier, by exchange": {"r²SCAN+rVV10": -0.104, "PBEsol": -0.106, "RPBE": -0.085}, "energy at the step's foot, from the terrace": {"r²SCAN+rVV10": -1.101, "PBEsol": -1.098, "RPBE": -0.857}, "adsorption energy at the step's foot": {"r²SCAN+rVV10": -5.945, "PBEsol": -6.117, "RPBE": -4.771}, "adsorption energy in the rearranged structure": {"r²SCAN+rVV10": -6.398}}, "agreement_between_methods": ["The barrier for hopping along the step's foot spans 0.057 eV among these 3 methods, or 11% of their mean size.", "The adsorption energy at the step's foot spans 1.346 eV among these 3 methods, or 24% of their mean size.", "Of descent by a hop and descent by exchange, descent by exchange is lower in r²SCAN+rVV10, PBEsol and RPBE.", "They agree on the sign of each energy that more than one of them gives."], "rates_per_second": {"about": "At 25, 100, 250 and 400 °C, for crossing one copy of that saddle from the site that its barrier counts from, by transition-state theory with no tunnelling or recrossing. Every method takes r²SCAN+rVV10's prefactors, which treat the adatom alone, on a held slab, as a quantum harmonic oscillator. The prefactors haven't been checked against measurements, and an error of 0.1 eV in a barrier changes a rate 49-fold at 25 °C and 5.6-fold at 400 °C.", "hopping on the terrace": {"prefactor": "1.4e12, 1.4e12, 1.4e12, 1.4e12 (from vibrations of 1.2, 2.7 and 4.4 THz at the site, and 2.3 and 4.4 THz across the saddle)", "note": "The barrier is under 3 kT from 25 °C in r²SCAN+rVV10 and RPBE, and from 100 °C in PBEsol. The motion is then no longer by separate hops, and the rate is only a scale.", "r²SCAN+rVV10": "7.1e10, 1.3e11, 2.5e11, 3.7e11", "PBEsol": "4.5e10, 8.9e10, 1.9e11, 3.0e11", "RPBE": "6.9e10, 1.2e11, 2.5e11, 3.6e11", "fastest_over_slowest": "1.6, 1.5, 1.3, 1.2"}, "hopping along the step's foot": {"prefactor": "2.7e12, 2.7e12, 2.7e12, 2.7e12 (from vibrations of 2.6, 3.2 and 3.8 THz at the site, and 2.9 and 4.1 THz across the saddle)", "r²SCAN+rVV10": "4.0e3, 2.4e5, 2.5e7, 3.3e8", "PBEsol": "3.1e3, 1.9e5, 2.1e7, 2.9e8", "RPBE": "2.8e4, 1.1e6, 7.6e7, 7.8e8", "fastest_over_slowest": "9.2, 5.9, 3.5, 2.7"}, "descending by a hop": {"prefactor": "1.6e12, 1.6e12, 1.6e12, 1.6e12 (from vibrations of 1.6, 2.9 and 4.3 THz at the site, and 2.9 and 4.3 THz across the saddle)", "r²SCAN+rVV10": "3.5e-7, 2.0e-3, 3.7e1, 8.6e3", "PBEsol": "5.8e-7, 2.9e-3, 4.9e1, 1.1e4", "RPBE": "7.1e-4, 8.7e-1, 2.8e3, 2.5e5", "fastest_over_slowest": "2.1e3, 4.4e2, 77, 29"}, "descending by exchange": {"prefactor": "1.4e12, 1.4e12, 1.4e12, 1.4e12 (assumed to be that for hopping on the terrace, so these rates may be tenfold off or more)", "note": "The barrier is under 3 kT from 250 °C in r²SCAN+rVV10, PBEsol and RPBE. The motion is then no longer by separate hops, and the rate is only a scale.", "r²SCAN+rVV10": "2.3e10, 5.2e10, 1.3e11, 2.2e11", "PBEsol": "1.1e10, 2.9e10, 8.7e10, 1.6e11", "RPBE": "8.1e9, 2.3e10, 7.3e10, 1.4e11", "fastest_over_slowest": "2.9, 2.3, 1.8, 1.6"}}, "sites_and_saddles_in_r²SCAN+rVV10": {"terrace site": {"nearest_neighbours_A": "2 Cu at 2.37, 1 Cu at 2.60, 1 Cu at 2.69", "distance_beyond_the_edge's_row_A": -4.21, "height_over_the_edge's_row_A": 1.89, "most_displaced_atom_of_the_slab": "Cu, by 0.19 Å", "adatom's_Bader_charge_e": -0.5, "adatom's_Hirshfeld_moment_muB": 0.0, "change_in_the_work_function_eV": -0.07, "atoms_around_the_adatom_A": "Pt 0.00 0.00 0.00; Cu 1.40 -0.31 -1.89; Cu -1.40 -0.31 -1.89; Cu 0.00 -2.30 -1.23; Cu 0.00 1.76 -2.03; Cu -2.54 -2.42 -1.35; Cu 2.54 -2.42 -1.35; Cu -2.54 1.84 -2.20; Cu 2.54 1.84 -2.20; Cu 0.00 0.00 -3.95"}, "saddle on the terrace": {"energy_over_the_terrace_site_eV": 0.076, "nearest_neighbours_A": "1 Cu at 2.38, 1 Cu at 2.39, 1 Cu at 2.47", "distance_beyond_the_edge's_row_A": -5.06, "height_over_the_edge's_row_A": 1.93, "most_displaced_atom_of_the_slab": "Cu, by 0.13 Å", "adatom's_Bader_charge_e": -0.49, "adatom's_Hirshfeld_moment_muB": 0.0, "change_in_the_work_function_eV": -0.07, "adatom's_rough_share_of_the_motion_along_the_path": 0.69, "atoms_around_the_adatom_A": "Pt 0.00 0.00 0.00; Cu 1.10 -1.24 -1.70; Cu -0.27 1.04 -2.13; Cu -1.50 -1.14 -1.59; Cu 2.24 0.95 -1.98; Cu -0.22 -3.25 -1.19; Cu -2.77 0.98 -2.05; Cu -0.23 -0.85 -3.81; Cu 1.02 3.11 -2.46; Cu 3.57 -1.17 -1.66"}, "site at the brink": {"energy_over_the_terrace_site_eV": -0.132, "nearest_neighbours_A": "1 Cu at 2.37, 1 Cu at 2.38, 1 Cu at 2.57, 1 Cu at 2.61", "distance_beyond_the_edge's_row_A": -0.91, "height_over_the_edge's_row_A": 1.77, "most_displaced_atom_of_the_slab": "Cu, by 0.42 Å", "adatom's_Bader_charge_e": -0.54, "adatom's_Hirshfeld_moment_muB": 0.0, "change_in_the_work_function_eV": -0.02, "atoms_around_the_adatom_A": "Pt 0.00 0.00 0.00; Cu 0.64 -1.63 -1.59; Cu -0.83 0.99 -2.00; Cu 1.68 0.78 -1.79; Cu -1.88 -1.13 -1.42; Cu 3.08 -1.26 -1.53; Cu 0.50 2.98 -2.34; Cu -0.74 -1.05 -3.61; Cu -3.30 0.88 -1.91; Cu 1.77 -1.06 -3.63"}, "saddle of the descent by a hop": {"energy_over_the_terrace_site_eV": 0.971, "nearest_neighbours_A": "2 Cu at 2.32", "distance_beyond_the_edge's_row_A": 1.03, "height_over_the_edge's_row_A": 1.57, "most_displaced_atom_of_the_slab": "Cu, by 0.12 Å", "adatom's_Bader_charge_e": -0.46, "adatom's_Hirshfeld_moment_muB": 0.0, "change_in_the_work_function_eV": 0.18, "adatom's_rough_share_of_the_motion_along_the_path": 0.93, "atoms_around_the_adatom_A": "Pt 0.00 0.00 0.00; Cu 1.37 0.68 -1.74; Cu -1.38 0.68 -1.74; Cu 0.00 2.74 -2.03; Cu 1.26 -1.25 -3.30; Cu -1.27 -1.25 -3.30; Cu 0.00 0.89 -3.80"}, "saddle of the descent by exchange": {"energy_over_the_terrace_site_eV": -0.028, "nearest_neighbours_A": "1 Cu at 2.37, 1 Cu at 2.42, 1 Cu at 2.49, 1 Cu at 2.59", "distance_beyond_the_edge's_row_A": -0.62, "height_over_the_edge's_row_A": 1.47, "most_displaced_atom_of_the_slab": "Cu, by 1.11 Å, with its neighbours 1 Cu at 2.24, 1 Pt at 2.37, 1 Cu at 2.37, 1 Cu at 2.53, 1 Cu at 2.67 Å", "adatom's_Bader_charge_e": -0.57, "adatom's_Hirshfeld_moment_muB": 0.0, "change_in_the_work_function_eV": 0.05, "adatom's_rough_share_of_the_motion_along_the_path": 0.29, "atoms_around_the_adatom_A": "Pt 0.00 0.00 0.00; Cu -0.68 -1.89 -1.25; Cu 1.09 1.31 -1.71; Cu -1.45 1.21 -1.62; Cu 2.13 -0.84 -1.21; Cu -2.80 -0.82 -1.23; Cu 1.02 -0.72 -3.36; Cu -1.45 -0.72 -3.35; Cu -0.20 3.34 -2.11; Cu -0.21 1.45 -3.81; Cu 3.56 1.21 -1.67"}, "site at the step's foot": {"energy_over_the_terrace_site_eV": -1.101, "nearest_neighbours_A": "2 Cu at 2.47, 2 Cu at 2.49, 1 Cu at 2.52", "distance_beyond_the_edge's_row_A": 2.19, "height_over_the_edge's_row_A": 0.02, "most_displaced_atom_of_the_slab": "Cu, by 0.09 Å", "adatom's_Bader_charge_e": -0.56, "adatom's_Hirshfeld_moment_muB": 0.0, "change_in_the_work_function_eV": 0.05, "atoms_around_the_adatom_A": "Pt 0.00 0.00 0.00; Cu -1.32 0.20 -2.07; Cu 1.32 0.20 -2.07; Cu -1.29 2.10 -0.39; Cu 1.29 2.10 -0.39; Cu 0.00 -1.95 -1.60; Cu 0.00 2.35 -2.51; Cu 2.52 -1.94 -1.61; Cu -2.52 -1.94 -1.61"}, "saddle along the step's foot": {"energy_over_the_terrace_site_eV": -0.579, "nearest_neighbours_A": "1 Cu at 2.37, 1 Cu at 2.50, 2 Cu at 2.52", "distance_beyond_the_edge's_row_A": 2.61, "height_over_the_edge's_row_A": -0.04, "most_displaced_atom_of_the_slab": "Cu, by 0.23 Å", "adatom's_Bader_charge_e": -0.53, "adatom's_Hirshfeld_moment_muB": 0.0, "change_in_the_work_function_eV": 0.03, "adatom's_rough_share_of_the_motion_along_the_path": 0.78, "atoms_around_the_adatom_A": "Pt 0.00 0.00 0.00; Cu 0.00 0.67 -2.27; Cu 0.00 2.45 -0.46; Cu 1.26 -1.50 -1.58; Cu -1.26 -1.50 -1.58; Cu -2.51 0.61 -2.01; Cu 2.51 0.61 -2.01; Cu 2.51 2.52 -0.44; Cu -2.51 2.52 -0.44; Cu 0.00 -3.64 -1.23; Cu 1.27 2.78 -2.55; Cu -1.27 2.78 -2.55; Cu 0.00 -1.20 -3.83"}, "rearranged structure": {"energy_over_the_terrace_site_eV": -1.554, "nearest_neighbours_A": "1 Cu at 2.51, 3 Cu at 2.54, 2 Cu at 2.55, 1 Cu at 2.56, 1 Cu at 2.57", "distance_beyond_the_edge's_row_A": 0.09, "height_over_the_edge's_row_A": 0.1, "most_displaced_atom_of_the_slab": "Cu, by 2.58 Å, with its neighbours 1 Cu at 2.38, 1 Cu at 2.42, 1 Cu at 2.44, 1 Cu at 2.50, 1 Pt at 2.51 Å", "adatom's_Bader_charge_e": -0.67, "adatom's_Hirshfeld_moment_muB": 0.0, "change_in_the_work_function_eV": 0.01, "atoms_around_the_adatom_A": "Pt 0.00 0.00 0.00; Cu -1.31 -2.13 0.28; Cu -1.27 2.15 -0.43; Cu 2.54 0.06 -0.08; Cu 1.27 0.27 -2.19; Cu -1.28 0.27 -2.19; Cu 1.27 2.17 -0.43; Cu -2.56 0.01 -0.05; Cu 0.03 -1.90 -1.73; Cu 0.00 2.43 -2.59; Cu 2.53 -1.88 -1.68; Cu -2.57 -1.88 -1.72"}}, "clean_surface": {"work_function_eV": {"r²SCAN+rVV10": 4.75, "PBEsol": 4.77, "RPBE": 4.43}}, "free_atom": {"moment_muB": {"r²SCAN+rVV10": 2.0, "PBEsol": 2.0, "RPBE": 2.0}, "has_fractional_occupations_in": ["PBEsol"]}, "notes_on_the_results": {"doubts": ["The search met a structure in which the atom has gone beneath the surface, or displaced or reacted with its atoms, and which is 0.45 eV lower in r²SCAN+rVV10. So any barriers are those of a metastable adatom. In r²SCAN+rVV10 that structure is the exchange's end."]}, "run_times": ["r²SCAN+rVV10 relaxation of a bulk metal in the DFT code (1 atoms): 8 s on 8 vCPUs (AMD EPYC).", "r²SCAN+rVV10 relaxation of a clean slab (80 atoms): 405 s on 16 vCPUs (AMD EPYC).", "search for sites and paths on the learned potential PET-MAD-S v1.6.0 (81 atoms): 362 s on 8 vCPUs (AMD EPYC).", "r²SCAN+rVV10 single points that steer the search in the DFT code, 8 runs (81 atoms): 201 to 507 s each on 16 vCPUs (AMD EPYC 9755, Intel Xeon).", "search for sites and paths on the learned potential PET-MAD-S v1.6.0, corrected to the DFT points so far, 3 runs (81 atoms): 488 to 606 s each on 8 vCPUs (AMD EPYC).", "r²SCAN+rVV10 points that settle a minimum, and its search for lower states, in the DFT code, 4 runs (81 atoms): 694 to 1,193 s each on 16 vCPUs (AMD EPYC, Intel Xeon).", "r²SCAN+rVV10 points that settle a saddle, and its search for lower states, in the DFT code, 4 runs (81 atoms): 799 to 1,033 s each on 16 vCPUs (AMD EPYC, Intel Xeon).", "r²SCAN+rVV10 single point of a clean slab, with the search for lower states, in the DFT code (80 atoms): 914 s on 16 vCPUs (AMD EPYC).", "r²SCAN+rVV10 states of a free atom in the DFT code (1 atoms): 323 s on 8 vCPUs (AMD EPYC).", "r²SCAN+rVV10 single points for the adatom's vibrations in the DFT code, 6 runs (81 atoms): 344 to 794 s each on 16 vCPUs (AMD EPYC, AMD EPYC 9755, Intel Xeon 6975P-C).", "PBEsol relaxation of a bulk metal in the DFT code (1 atoms): 7 s on 8 vCPUs (AMD EPYC).", "PBEsol relaxation of a clean slab, 2 runs (80 atoms): 28 to 211 s each on 16 vCPUs (AMD EPYC).", "PBEsol single point of a clean slab, with the search for lower states, in the DFT code (80 atoms): 246 s on 16 vCPUs (AMD EPYC).", "PBEsol states of a free atom in the DFT code (1 atoms): 16 s on 8 vCPUs (AMD EPYC).", "PBEsol points that settle a minimum, and its search for lower states, in the DFT code, 3 runs (81 atoms): 285 to 478 s each on 16 vCPUs (AMD EPYC, Intel Xeon).", "PBEsol points that settle a saddle, and its search for lower states, in the DFT code, 4 runs (81 atoms): 310 to 777 s each on 16 vCPUs (Intel Xeon).", "RPBE relaxation of a bulk metal in the DFT code (1 atoms): 6 s on 8 vCPUs (AMD EPYC).", "RPBE relaxation of a clean slab, 2 runs (80 atoms): 34 to 251 s each on 16 vCPUs (AMD EPYC).", "RPBE single point of a clean slab, with the search for lower states, in the DFT code (80 atoms): 239 s on 16 vCPUs (AMD EPYC).", "RPBE states of a free atom in the DFT code (1 atoms): 24 s on 8 vCPUs (AMD EPYC).", "RPBE points that settle a minimum, and its search for lower states, in the DFT code, 3 runs (81 atoms): 303 to 1,248 s each on 16 vCPUs (AMD EPYC, Intel Xeon).", "RPBE points that settle a saddle, and its search for lower states, in the DFT code, 4 runs (81 atoms): 428 to 625 s each on 16 vCPUs (AMD EPYC, Intel Xeon)."]}